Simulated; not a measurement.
{"formula": "Cs2Cu(SeO3)2", "space_group": "C2/m", "property": "magnetic ground state among collinear orders", "method": {"name": "r²SCAN", "program": "dft", "known_error": "On insulators without a U in our tests, it told rightly whether a magnet has a net moment or is an antiferromagnet in 124 of 135, missed measured ordered moments by 0.4 μB on average, and gave an order to 9 of 22 that really have none. Its competing phases and elements may have used any of our builds. Put on one zero, their energies agreed within 0.13 meV per atom in nine of ten, but about one magnetic run in fifty ended in another state."}, "notes": ["The moments are spins alone, and a site's is that within a sphere whose radius is about 0.4 of its atom's shortest bond.", "A label such as O2 counts that element's sites, in the structure's order.", "r²SCAN binds monovalent Cu in oxides too weakly against divalent Cu and the metal, by about 0.1 eV for each Cu atom in our test against measurement. So it makes Cu₂O unstable against CuO and Cu, though the real one is stable."], "caution": "Some of these results are doubtful; see the notes after them.", "structure": {"cell": {"a": 13.709, "b": 5.309, "c": 7.614, "beta": 122.01}, "sites": [["Cs", "4i", 0.1996, 0, 0.7135], ["Cu", "2a", 0, 0, 0], ["Se", "4i", 0.4738, 0, 0.7069], ["O", "4i", 0.383, 0, 0.1485], ["O", "8j", 0.0738, 0.2453, 0.2206]], "relaxed_in": "r²SCAN", "starting_structure": "a calculated one from the Alexandria database"}, "values": {"magnetic_order": "antiferromagnetic", "kind_of_order_is_decided_in_this_method": true, "net_moment_μB_per_formula_unit": 0.0, "site_moments_μB": {"Cu": [0.63, -0.63], "O2": [0.07, -0.07]}, "list_of_orders": [{"order": "the ground state's order (spins opposed in none of the Cu–Cu pairs at 5.31 Å, all at 7.35 Å and none at 7.53 Å)", "energy_meV_per_magnetic_atom": -3.5}, {"order": "spins opposed in none of the Cu–Cu pairs at 5.31 Å, none at 7.35 Å and all at 7.53 Å", "energy_meV_per_magnetic_atom": -3.5}, {"order": "parallel spins", "energy_meV_per_magnetic_atom": 0}, {"order": "spins opposed in none of the Cu–Cu pairs at 5.31 Å, all at 7.35 Å and all at 7.53 Å", "energy_meV_per_magnetic_atom": 0.0}, {"order": "spins opposed in all of the Cu–Cu pairs at 5.31 Å, half at 7.35 Å and half at 7.53 Å", "energy_meV_per_magnetic_atom": 3.8}]}, "ground_state": {"method": "r²SCAN", "program": "dft", "energy_above_hull_meV_per_atom": 53}, "notes_on_the_results": {"notes": ["By their coarse meshes of k-points, the list's energies can be several meV off.", "Spins are parallel out to 5.31 Å, and opposed in all of the Cu–Cu pairs at 7.35 Å and in none at 7.53 Å.", "This is the lowest state found from six collinear starts. The list's distances and energies, per Cu, are from rougher runs with fewer k-points, on the structure relaxed from parallel spins. With the full k-points, and relaxed only where that promised a gain, this state lies 3.5 meV per Cu below parallel spins. Relaxing this order promised next to no gain, so its structure is the one to which the parallel start relaxed. The list leaves out the state without moments, which lies at +372.", "Without a U, the gap in r²SCAN of a compound with moments on an open d shell can be several times too narrow."]}}